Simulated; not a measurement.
{"formula": "Y2MoO6", "space_group": "C2/c", "property": "core-level binding energy in X-ray photoemission", "of": {"line": "Mo 3d5/2"}, "method": {"name": "HSE06 without the valence electrons' spin–orbit coupling, with a core electron taken out of one atom in a supercell of 72 atoms, and the valence electrons relaxed (ΔSCF)", "program": "dft", "known_error": "In our tests without moments, this calculation in HSE06 put 15 measured lines of elements past Ti too low by 0.4 to 2.8 eV, so only differences between one element's crystals should be set against measurements."}, "notes": ["The hole leaves the supercell charged. The DFT code adds 0.49 eV for its periodic images, with the electrons' permittivity of 4.2 to 4.5 that it gives in r²SCAN.", "Counted from the valence band's top, an energy tells as much of that top as of the atom's charge, and a spectrum that is counted from the Fermi level would lie higher.", "The energies are the calculation's own, with no measured line to set their scale. In the supercell, the DFT code's search for a lower state of the electrons was off. Satellites, vibrations and surfaces are left out.", "The remaining notes are on the crystal's structure and ground state.", "The gap in r²SCAN is typically 20 to 30% too narrow, by our tests."], "values": {"binding_energy_from_the_valence_band_top_eV": 229.66, "counted_from": "the valence band's top"}, "structure": {"cell": {"a": 16.382, "b": 11.033, "c": 5.353, "beta": 108.42}, "sites": [["Y", "4e", 0, 0.1076, 0.25], ["Y", "4e", 0, 0.6359, 0.25], ["Y", "8f", 0.1679, 0.1162, 0.8788], ["Mo", "8f", 0.1544, 0.3594, 0.4398], ["O", "8f", 0.0722, 0.2356, 0.5835], ["O", "8f", 0.08, 0.4683, 0.4872], ["O", "8f", 0.0917, 0.0187, 0.0784], ["O", "8f", 0.1061, 0.2799, 0.1339], ["O", "8f", 0.2279, 0.2963, 0.7411], ["O", "8f", 0.2354, 0.448, 0.3642]], "relaxed_in": "r²SCAN", "starting_structure": "a measured one from the Crystallography Open Database"}, "ground_state": {"method": "r²SCAN", "program": "dft", "energy_above_hull_meV_per_atom": 0, "magnetic_order": "none"}, "notes_on_the_results": {"notes": ["The same calculation in plain r²SCAN gives 231.33 eV. Part of that difference is the core's own, and alike in all of the element's crystals."]}, "run_times": {"this_property": ["HSE06 single point (36 atoms, 12 k-points): 31 s on 16 vCPUs (AMD EPYC).", "r²SCAN DFPT permittivity and Born charges with their ground state (36 atoms, 45 k-points, 45-point k-mesh for the density and further k-points of its own for the field's response): 26 s on 16 vCPUs (AMD EPYC).", "pydefect, image-charge correction: 1 s on 4 vCPUs (AMD EPYC).", "HSE06 ΔSCF core-level binding energy from a ground state and a spin-polarised core-hole run (72 atoms, 6 k-points): 15 min on 32 vCPUs (AMD EPYC).", "r²SCAN single point (36 atoms, 12 k-points): 10 s on 4 vCPUs (AMD EPYC).", "r²SCAN ΔSCF core-level binding energy from a ground state and a spin-polarised core-hole run (72 atoms, 6 k-points): 2.0 min on 16 vCPUs (AMD EPYC).", "Together these used 8.9 vCPU-hours."]}}